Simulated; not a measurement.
{"formula": "Ca3Ga2P4", "space_group": "Pnnm", "property": "elastic stiffness", "method": {"name": "r²SCAN, from the stresses under strains of about 1% with the atoms relaxed, at 0 K", "program": "dft", "known_error": "In our tests of r²SCAN on semiconductors and insulators without moments, the bulk modulus was typically 6% from the measured one (167 crystals), and the shear modulus 4%, mostly too high (57)."}, "notes": ["The constants are the independent ones, in Voigt's notation, with x along a and y in the plane of a and b.", "The first three moduli are a polycrystal's, as Hill's means of Reuss's and Voigt's bounds, and they give the sound speeds and the Debye temperature. The hydrostatic bulk modulus is a single crystal's, in the limit of zero pressure. The minimum conductivity is Cahill's estimate of what vibrations alone would carry in the same solid fully disordered, at high temperature, and isn't the crystal's.", "An elastically stable crystal can still have unstable vibrations."], "values": {"bulk_modulus_GPa": 57.2, "shear_modulus_GPa": 39.0, "young_modulus_GPa": 95.3, "poisson_ratio": 0.22, "elastically_stable": true, "elastic_constants_GPa": {"C11": 63.6, "C12": 37.9, "C13": 33.3, "C22": 125, "C23": 40.1, "C33": 136, "C44": 56.6, "C55": 45.0, "C66": 33.4}, "density_g_per_cm3": 3.21, "hydrostatic_bulk_modulus_GPa": 53.5, "bulk_modulus_bounds_GPa": [53.5, 60.9], "shear_modulus_bounds_GPa": [36.7, 41.3], "universal_anisotropy_index": 0.75, "bulk_over_shear_modulus": 1.47, "young_moduli_along_x_y_z_GPa": [48.5, 99.3, 115], "linear_compressibilities_along_x_y_z_per_TPa": [12.0, 3.25, 3.46], "longitudinal_sound_speed_km_per_s": 5.83, "transverse_sound_speed_km_per_s": 3.49, "mean_sound_speed_km_per_s": 3.86, "debye_temperature_K": 410, "minimum_lattice_thermal_conductivity_W_per_m_K": 0.91}, "measured": ["Measured on Ca3Ga2P4 (monoclinic, C2/c): density 3.174 g/cm³ (single crystal, 200 K, X-ray density)."], "structure": {"cell": {"a": 6.474, "b": 15.304, "c": 4.01}, "sites": [["Ca", "2a", 0, 0, 0], ["Ca", "4g", 0.2856, 0.1974, 0], ["Ga", "4g", 0.1304, 0.4148, 0], ["P", "4g", 0.2333, 0.5654, 0], ["P", "4g", 0.2507, 0.836, 0]], "relaxed_in": "r²SCAN", "starting_structure": "a calculated one from the Alexandria database"}, "ground_state": {"method": "r²SCAN", "program": "dft", "energy_above_hull_meV_per_atom": 0, "magnetic_order": "none"}, "notes_on_the_results": {"notes": ["The remaining notes are on the crystal's structure and ground state.", "At its size, the gap in r²SCAN is typically 20 to 40% too narrow, by our tests, and can be under half the real one."]}, "run_times": {"this_property": ["r²SCAN relaxation in a fixed cell for the elastic constants, 7 runs (18 atoms, 140 k-points, 4 steps): 20 to 34 s each on 16 vCPUs (AMD EPYC), summing to 3.4 min.", "r²SCAN single point for the elastic constants (18 atoms, 140 k-points): 10 s on 16 vCPUs (AMD EPYC).", "Together these used 57 vCPU-minutes."]}}